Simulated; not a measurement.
{"formula": "YCuO3", "space_group": "Pbcm", "property": "Seebeck coefficient against doping and temperature", "of": {"carriers": "electrons"}, "method": {"name": "Boltzmann equation at a constant relaxation time, on HSE06's bands with spin–orbit coupling, as our own script fitted them to its levels and r²SCAN's", "program": "The DFT code and BoltzTraP2 26.3.1"}, "notes": ["BoltzTraP2 interpolated the bands from 290 k-points that symmetry leaves distinct, and misses further points near the edges by about 4 meV.", "Each mass is that of one parabolic band with as many electrons and the same conductivity or Seebeck coefficient.", "While one sign of carrier conducts, the coefficient depends on how the relaxation time changes with energy, and not on its length. The second set of values has scattering in proportion to the density of states, which in doped crystals missed measurements by more, nearly always falling short, and sometimes had the wrong sign.", "Doping only moves the Fermi level in the static crystal's bands, which is crude at 10²¹ per cm³. Phonon drag and polarons are left out, and whether the crystal can be so doped or so heated isn't calculated.", "The remaining notes are on the crystal's structure and ground state.", "In our tests on oxides and fluorides of Cu or Ag that is beyond divalent, the gap in r²SCAN was typically 45 to 65% narrower than HSE06's, which may itself be too wide."], "caution": "Some of these results are doubtful; see the notes after them.", "values": {"net_doping_per_cm3": [1e+18, 1e+19, 1e+20, 1e+21], "seebeck_coefficient_microvolt_per_K": {"300 K": [-711, -513, -316, -141], "600 K": [-810, -612, -414, -225], "900 K": [-854, -656, -458, -262]}, "seebeck_coefficient_with_scattering_by_density_of_states_microvolt_per_K": {"300 K": [-665, -467, -270, -91], "600 K": [-762, -564, -367, -184], "900 K": [-829, -630, -433, -244]}, "seebeck_coefficient_by_axis_microvolt_per_K": {"a": {"300 K": [-716, -518, -321, -135], "600 K": [-777, -578, -380, -182], "900 K": [-802, -603, -405, -204]}, "b": {"300 K": [-696, -498, -306, -158], "600 K": [-848, -650, -454, -270], "900 K": [-903, -704, -506, -311]}, "c": {"300 K": [-711, -513, -316, -142], "600 K": [-814, -615, -418, -229], "900 K": [-858, -660, -462, -266]}}, "conductivity_over_relaxation_time_1e18_per_ohm_m_s": {"300 K": [0.012, 0.12, 1.2, 10], "600 K": [0.01, 0.1, 0.99, 9.5], "900 K": [0.0092, 0.092, 0.92, 9.0]}, "conductivity_over_relaxation_time_by_axis_1e18_per_ohm_m_s": {"a": {"300 K": [0.0049, 0.049, 0.49, 4.6], "600 K": [0.0038, 0.038, 0.38, 3.5], "900 K": [0.0028, 0.028, 0.28, 2.6]}, "b": {"300 K": [0.00094, 0.0093, 0.09, 0.75], "600 K": [0.00088, 0.0088, 0.088, 0.88], "900 K": [0.001, 0.01, 0.1, 1.0]}, "c": {"300 K": [0.029, 0.29, 2.9, 26], "600 K": [0.025, 0.25, 2.5, 24], "900 K": [0.024, 0.24, 2.4, 23]}}, "fermi_level_above_the_conduction_band_bottom_eV": {"300 K": [-0.16, -0.1, -0.04, 0.04], "600 K": [-0.37, -0.25, -0.13, 0.0], "900 K": [-0.6, -0.42, -0.24, -0.05]}, "conductivity_mass_in_electron_masses": {"300 K": [2.4, 2.4, 2.4, 2.7], "600 K": [2.8, 2.8, 2.8, 3.0], "900 K": [3.1, 3.1, 3.1, 3.1]}, "seebeck_mass_in_electron_masses": {"300 K": [5.4, 5.4, 5.4, 5.6], "600 K": [5.8, 5.8, 5.8, 5.9], "900 K": [5.4, 5.4, 5.4, 5.4]}, "highest_power_factor_over_relaxation_time_1e10_W_per_m_K2_s": {"300 K": 21, "600 K": 48, "900 K": 62}, "doping_at_that_power_factor_per_cm3": {"300 K": 1e+21, "600 K": 1e+21, "900 K": 1e+21}, "seebeck_coefficient_at_that_power_factor_microvolt_per_K": {"300 K": -141, "600 K": -225, "900 K": -262}, "gap_of_these_bands_eV": 2.53}, "structure": {"cell": {"a": 3.749, "b": 12.207, "c": 5.274}, "sites": [["Y", "4d", 0.2442, 0.0823, 0.25], ["Cu", "4d", 0.4153, 0.8266, 0.25], ["O", "4c", 0.3449, 0.25, 0], ["O", "8e", 0.2454, 0.5814, 0.5114]], "relaxed_in": "r²SCAN", "starting_structure": "a calculated one from the Alexandria database"}, "ground_state": {"method": "r²SCAN", "program": "dft", "energy_above_hull_meV_per_atom": 8, "magnetic_order": "none"}, "notes_on_the_results": {"notes": ["The bands are r²SCAN's, corrected by a fit to HSE06's own levels at 50 k-points. Near the edges the fit misses a point that is left out of it by about 16 meV, on average.", "The bands have a gap of 2.53 eV, against a gap of 1.33 eV in r²SCAN with spin–orbit coupling.", "Within 0.3 eV of their bottom, the conduction bands have minima at a point near k = (0.02, 0.11, 0.42) (2 valleys) and at a point near k = (0, 0.39, 0.39) (2 valleys, 0.04 eV higher). Here k is in the reciprocal axes of the conventional cell. Near the valence band's top the fit misses one of HSE06's own levels by 39 meV. Valleys with a barrier of under 15 meV between them count as one.", "The values without an axis are for grains of all orientations side by side. It can conduct under 5% as well along b as it does at best, so the coefficient there is of little use.", "The highest power factor is sought among the dopings of 10¹⁷ to 10²¹ per cm³ that give the coefficient the carriers' own sign, and leave the Fermi level within 0.5 eV of the gap. At 300, 600 and 900 K it is still rising at one of those limits.", "The remaining notes are on the crystal's structure and ground state.", "Only estimates put some other structures of this formula higher, so one may still be lower. They rest partly on a stored DFT result in the DFT code's r²SCAN+rVV10, shifted by a fit to the scale of the DFT code's r²SCAN, and partly on structures that a learned potential relaxed, and DFT didn't."], "on_the_method": {"known_error": "In our only tests with gaps over 1 eV in r²SCAN, on three oxides and TiCoSb, whose gaps reach 2.2 eV, it fell short of all 14 measured coefficients, typically by a third."}}, "run_times": {"this_property": ["r²SCAN+SOC single point with band energies, 7 runs (20 atoms, 40 k-points): from 26 s (bands at 42 k-points) to 55 s (bands at 64 k-points) on 16 vCPUs, summing to 4.3 min.", "Gaussian-process model of a hybrid's correction to the bands, 4 runs: 2 to 3 s each on 4 vCPUs (AMD EPYC), summing to 10 s.", "HSE06+SOC single point with band energies, 6 runs (20 atoms, 18 k-points, light settings): from 70 s (bands at 6 k-points) to 2.2 min (bands at 9 k-points) on 32 vCPUs (AMD EPYC), summing to 8.9 min.", "BoltzTraP2, band interpolation and Boltzmann transport (20 atoms, 18 bands, 290 irreducible k-points): 7 s on 4 vCPUs (AMD EPYC).", "BoltzTraP2, band interpolation and search for valleys (20 atoms, 18 bands, 290 irreducible k-points): 4 s on 4 vCPUs (AMD EPYC).", "Together these used 5.9 vCPU-hours."]}}